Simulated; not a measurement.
{"molecule": "V(NMe2)", "what": "The cross section and rate for the ionisation of (dimethylamido)vanadium by electrons, with its polarisability, in the gas", "formula": "C2H6NV", "ligands": {"NMe2": "dimethylamido"}, "about": "Each species is calculated as one molecule in vacuum, in its lowest form found. Molecules are chosen to fill series, and some have never been made.", "series": ["The ions of M(NMe2), in the gas", "The ions of VX, in the gas", "The ions of V(NMe2)ₙ, in the gas"], "method": {"structure": "The lowest form found of the neutral, a quintet, from starts that the learned potential OrbMol-v2 proposed. It was relaxed in ωB97X-D3(BJ), in PySCF.", "cross_section": "The binary-encounter-Bethe (BEB) model of Kim and Rudd (Phys. Rev. A 50, 3954), a formula with no fitted constant, on the binding and kinetic energies of Hartree–Fock orbitals from PySCF 2.15.1. Those are in def2-TZVP. The level with the largest share (88%) of the orbital that ωB97X-D3(BJ)'s ion lacks is moved to ωB97M-V's vertical ionisation energy, as is any that lies above that, and the others keep Hartree–Fock's energies, which are often too deep. The rates depend strongly on those levels, so they're rougher than the peak. It's the total over all the ions that a collision gives, but leaves out excitation followed by autoionisation. Orbitals of like energies are listed together. Atoms beyond Ne have that basis uncontracted, and SBKJC core potentials, after Huo and Kim (Chem. Phys. Lett. 319, 576). Ionisation from those cores is left out.", "on_G₀W₀'s_levels": "The same sum, on ωB97X-D3(BJ)'s orbitals in that basis, with their binding energies from PySCF's G₀W₀ (density-fitted, by analytic continuation), and with no level moved. Each estimates a band of the photoelectron spectrum, without spin–orbit coupling, though beyond about 20 eV a real band often breaks up into satellites. Levels that DFT puts deeper than 40 eV only keep DFT's energies, and are marked so. A level's make-up is Löwdin's, in the free atoms' orbitals. Each spin has levels of its own, which only roughly stand for the ion's multiplets.", "dipole_and_polarisability": "ωB97M-V without its VV10 term, in PySCF, with all electrons in x2c-TZVPPall and diffuse functions. The polarisability is the electronic part alone, from the dipole in small static fields."}, "checks_against_measurements": ["On 1 measured peak cross section of a transition metal's compound, BEB on Hartree–Fock's levels is off by 0.30 Å² (2.0%), but that is too few to judge. BEB on G₀W₀'s levels is off by 9.7%.", "The rates, and the cross sections away from the peak, aren't checked.", "On 23 measured first photoelectron bands of transition metals' compounds (mostly closed shells), G₀W₀ is off by a mean of 0.25 eV (2.6%) and at most 0.7 eV, which passes the limit of 5% that was set beforehand. Their deeper levels aren't checked.", "On 16 measured polarisabilities (of hydrides, halides, three metallocenes and OsO4), ωB97M-V is off by a mean of 0.31 Å³ (3.6%), which passes the limit of 6% that was set beforehand, as do its trends. It had no case like this one, so this counts as unchecked."], "vertical_ionisation_energy_eV": {"ωB97M-V": 6.18, "PBE0-D3(BJ)": 6.29, "r²SCAN-D4": 6.31, "B2GP-PLYP-D3(BJ)": 6.15, "CCSD(T)": 6.27}, "Hartree–Fock_orbitals_[binding_eV,kinetic_eV,electrons]": [[6.4, 12.6, 1, "moved to the ionisation energy"], [8.7, 39.9, 1], [9.0, 41.2, 1], [10.8, 85.4, 1], [11.7, 121.1, 1], [11.9, 44.7, 1], [12.2, 117.2, 1], [12.8, 74.7, 1], [13.6, 35.5, 2], [14.3, 27.4, 2], [15.8, 33.7, 1], [16.0, 38.4, 1], [16.3, 25.9, 2], [16.7, 29.7, 2], [22.0, 40.4, 2], [25.4, 36.7, 2], [31.4, 47.0, 2], [49.5, 73.6, 2], [51.1, 72.9, 1], [57.3, 74.1, 2], [58.0, 74.1, 1], [83.2, 40.5, 1], [89.4, 40.7, 1], [305.6, 436.0, 4], [421.7, 601.9, 2]], "BEB_cross_section_Å²": {"8 eV": 0.655, "10 eV": 1.45, "12 eV": 2.25, "15 eV": 3.58, "20 eV": 6.02, "30 eV": 9.31, "50 eV": 11.8, "70 eV": 12.2, "100 eV": 11.8, "200 eV": 9.4, "500 eV": 5.59, "1000 eV": 3.41}, "its_peak": {"eV": 70, "Å²": 12.2}, "BEB_rate_coefficient_for_Maxwellian_electrons_m³_per_s": {"kT = 2 eV": {"value": 1.7e-15, "with_the_methods'_highest_and_lowest_ionisation_energies": [1.5e-15, 1.7e-15]}, "kT = 3 eV": {"value": 7.1e-15, "with_the_methods'_highest_and_lowest_ionisation_energies": [6.7e-15, 7.2e-15]}, "kT = 5 eV": {"value": 2.8e-14, "with_the_methods'_highest_and_lowest_ionisation_energies": [2.7e-14, 2.8e-14]}, "kT = 10 eV": {"value": 1.1e-13, "with_the_methods'_highest_and_lowest_ionisation_energies": [1e-13, 1.1e-13]}}, "on_G₀W₀'s_levels": {"G₀W₀_levels_[binding_eV,kinetic_eV,electrons,make-up]": [[6.5, 26.7, 1, "77% V 4s"], [7.2, 113.5, 2, "96% V 3d"], [7.6, 117.7, 1, "96% V 3d"], [8.1, 44.8, 2, "66% N 2p"], [11.0, 49.9, 2, "44% N 2p"], [12.8, 34.4, 2, "52% C 2p, 33% H 1s"], [13.6, 28.1, 2, "59% C 2p, 38% H 1s"], [14.8, 35.7, 2, "48% C 2p, 28% N 2p"], [15.2, 26.4, 2, "52% C 2p, 26% H 1s"], [15.5, 29.3, 2, "50% C 2p, 24% H 1s"], [19.6, 41.5, 2, "32% H 1s, 24% C 2p"], [22.6, 38.0, 2, "48% C 2s, 32% H 1s"], [26.8, 47.7, 2, "42% N 2s, 28% C 2s"], [43.9, 73.1, 2, "100% V 3p", "DFT's"], [45.3, 72.4, 1, "98% V 3p", "DFT's"], [48.0, 73.6, 3, "99% V 3p", "DFT's"], [72.0, 40.2, 1, "99% V 3s", "DFT's"], [75.3, 40.5, 1, "99% V 3s", "DFT's"], [279.7, 435.5, 4, "99% C 1s", "DFT's"], [391.0, 601.4, 2, "100% N 1s", "DFT's"]], "BEB_cross_section_Å²": {"8 eV": 0.432, "10 eV": 1.47, "12 eV": 2.5, "15 eV": 4.11, "20 eV": 7.06, "30 eV": 10.9, "50 eV": 13.8, "70 eV": 14.4, "100 eV": 13.9, "200 eV": 11.1, "500 eV": 6.59, "1000 eV": 4.02}, "its_peak": {"eV": 70, "Å²": 14.4}, "BEB_rate_coefficient_for_Maxwellian_electrons_m³_per_s": {"kT = 2 eV": 1.6e-15, "kT = 3 eV": 7.4e-15, "kT = 5 eV": 3.2e-14, "kT = 10 eV": 1.2e-13}, "agreement": "Its first level, at 6.45 eV, is 4% above ωB97M-V's vertical ionisation energy. Its peak is 17% above that on Hartree–Fock's levels, and its rate at kT = 3 eV is 5% above theirs."}, "in_ωB97M-V": {"dipole_moment_D": 0.72, "mean_polarisability_Å³": 18.0}, "atoms_in_ωB97X-D3(BJ)_Å": "V 0.000 0.000 0.000; C 2.468 0.781 -1.367; N 1.058 0.474 -1.463; C 0.558 0.571 -2.817; H 3.078 0.094 -1.973; H 2.688 1.804 -1.706; H 2.807 0.696 -0.329; H -0.510 0.332 -2.847; H 1.074 -0.126 -3.494; H 0.684 1.585 -3.227", "run_times": ["ωB97X-D3(BJ) relaxations of a neutral species, with its vibrations, and its single points in four functionals and with spin–orbit coupling, and its ions at that structure, its Hartree–Fock orbitals and its dipole in small fields, in PySCF (10 atoms): 1,230 s on 4 vCPUs (AMD EPYC).", "ωB97X-D3(BJ) single points of a neutral and its cation, with the neutral's Hartree–Fock orbitals and G0W0 levels, in PySCF (10 atoms): 98 s on 4 vCPUs (AMD EPYC)."]}